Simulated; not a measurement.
{"material": "VNi₃ on c-BN(110)", "family": "contacts to nitride semiconductors", "design": {"semiconductor": "c-BN", "face": "(110)", "contact": "VNi3"}, "name": "VNi₃ on c-BN(110)", "semiconductor": "c-BN", "semiconductor_face": "(110)", "contact": "VNi3", "contact_structure": "relaxed from COD 1537762", "contact_space_group": "I4/mmm", "spin": "none, so any magnetic order is left out", "terminating_element": null, "segregated_element": null, "method": "Periodic cells of alternating semiconductor and contact, each with two interfaces and its own orientation of the contact, which takes the strain. The learned potential PET-MAD chose each cell's endings and arrangement. Our DFT code then relaxed all but the semiconductor's middle in r²SCAN (PAW, 480 eV). A barrier joins r²SCAN's Fermi level to the bulk's HSE06 band edges through the electrostatic potential in that middle, with spin–orbit coupling in the valence edge. It and the interface energy are means of the cell's two interfaces. The interface energy is against the bulk semiconductor and the strained contact, whose strain energy is the learned potential's, at the chemical potentials given, which are in the middle of any range that is left free, and against the pure element for any added atoms. That with no reservoir has each cell at the potentials that favour it least, of those that the two crystals allow. A relaxation has settled once its forces are under 0.12 eV/Å and the next step promises under 0.03 eV, or once they are under 0.35 eV/Å and two steps have gained under 0.03 eV.", "check_against_measurements": {"summary": "This method failed its comparison with measurements on such contacts. Against published electron barriers of 13 contacts on GaN and AlN, it was 1.16 eV off (root mean square), though studies of n-type and p-type layers differ by more than that among themselves. Within one study, the difference between two contacts was 1.00 eV off, which is worse than the 0.42 eV of predicting none. AlGaN₂, BN, most compounds and interface energies are unchecked. That comparison came before the search was made to favour stoichiometric faces, and a rerun of most of its cases was still worse than predicting none. The calculated gaps of GaN and AlN are 3.15 and 5.61 eV, against a measured 3.43 (Liu et al., MRS Proceedings) and 6.02 (Physical Review B 82, 075208, 2010). So these values are this method's, and aren't known to be a real contact's.", "properties": {}}, "notes": ["every interface is clean and at 0 K; the search lets the outer 3 to 4 Å of each crystal mix, which for a reactive metal can take up most or all of the contact, as that may be only 11 Å thick", "the search is short and can miss the lowest arrangement, and the barriers have no image lowering or band bending", "the k-mesh is shifted to leave out the zone's centre, so states at a band's very edge aren't sampled; a negative barrier means that the Fermi level lies in the band, and its size is rough", "VASP supplied the band edges' small steps from the k-mesh to the true extrema, and the spin–orbit shift", "in choosing the cells, any more or less N than a stoichiometric face has was priced at whichever end of the semiconductor's range of chemical potentials favours it least"], "electron_barrier_eV": 3.02, "hole_barrier_eV": 2.76, "hse06_band_gap_eV": 5.78, "interface_energy_J_per_m2": 3.86, "interface_energy_with_no_reservoir_J_per_m2": 4.0, "values_are": "means over the cells", "cells_without_a_result": 0, "barrier_standard_error_eV": 0.16, "barrier_standard_error_is": "from the 0.27 eV by which such a contact's cells usually scatter", "chemical_potentials_against_the_elements_eV": {"B": -1.32, "N": -1.32, "V": -0.45, "Ni": -0.15}, "cells": [{"contact_face": "(001)", "contact_strains_percent": [3.5, -2.4], "area_angstrom2": 36.9, "formula": "B60N60Ni39V15", "electron_barrier_eV": 2.93, "hole_barrier_eV": 2.86, "interface_energy_J_per_m2": 3.55, "k_mesh": [6, 4, 1], "largest_force_eV_per_angstrom": 0.268, "relaxation_settled": true, "thickest_mixed_layer_angstrom": 0.0, "contact_atoms": 54, "contact_atoms_over_3.6_angstrom_from_the_semiconductors": 38, "structure_from_the_learned_potential": {"lattice_angstrom": [[-5.11, 0.0, 0.0], [-2.555, -7.227, 0.0], [0.004, -2.411, 35.572]], "species": ["Ni", "Ni", "Ni", "Ni", "Ni", "Ni", "V", "V", "Ni", "Ni", "V", "Ni", "N", "N", "N", "B", "B", "B", "B", "N", "B", "N", "N", "B", "B", "N", "B", "N", "N", "N", "N", "B", "B", "N", "B", "B", "B", "N", "B", "N", "N", "B", "B", "N", "B", "B", "N", "N", "N", "N", "B", "B", "N", "N", "N", "N", "B", "B", "B", "B", "N", "N", "N", "N", "B", "B", "B", "B", "N", "N", "N", "N", "B", "B", "B", "B", "N", "N", "N", "N", "B", "B", "B", "B", "N", "N", "N", "N", "B", "B", "B", "B", "N", "N", "N", "N", "B", "B", "B", "B", "B", "N", "B", "N", "B", "B", "N", "N", "N", "B", "B", "N", "B", "N", "B", "N", "B", "N", "N", "B", "B", "N", "N", "B", "N", "B", "B", "B", "B", "N", "N", "N", "Ni", "V", "Ni", "Ni", "V", "V", "Ni", "Ni", "Ni", "Ni", "Ni", "Ni", "V", "Ni", "V", "Ni", "V", "Ni", "Ni", "Ni", "Ni", "Ni", "Ni", "Ni", "V", "Ni", "V", "Ni", "V", "Ni", "Ni", "Ni", "Ni", "Ni", "Ni", "Ni", "V", "Ni", "V", "Ni", "V", "Ni"], "cartesian_positions_angstrom": [[-6.422, -6.494, -13.126], [-3.807, -6.494, -13.125], [-1.287, -1.695, -13.079], [-3.832, -1.695, -13.078], [-3.812, -4.061, -13.052], [-6.416, -4.061, -13.05], [-5.112, -5.286, -11.48], [-5.114, -0.547, -11.425], [-2.562, -0.339, -11.384], [-2.559, -5.384, -11.269], [-2.557, -2.809, -11.231], [-5.113, -2.924, -11.076], [-2.557, -1.047, -9.602], [-5.113, -4.523, -9.59], [-2.555, -4.465, -9.546], [-3.874, -1.818, -9.508], [-1.241, -1.82, -9.51], [-3.808, -5.323, -9.508], [-6.415, -5.325, -9.506], [-5.114, -0.928, -9.488], [-5.112, -7.242, -8.334], [-3.838, -6.341, -8.341], [-6.386, -6.341, -8.337], [-2.555, -7.214, -8.29], [-5.112, -3.621, -8.271], [-3.845, -2.739, -8.262], [-2.554, -3.592, -8.259], [-1.267, -2.738, -8.264], [-2.55, -0.901, -7.036], [-2.55, -4.53, -7.022], [-5.105, -4.536, -7.022], [-6.379, -5.431, -7.012], [-3.828, -5.432, -7.012], [-5.108, -0.891, -7.009], [-3.831, -1.797, -6.994], [-1.27, -1.8, -6.996], [-5.103, -7.23, -5.746], [-3.829, -6.331, -5.748], [-5.103, -3.618, -5.737], [-3.827, -2.715, -5.736], [-6.381, -6.334, -5.749], [-2.549, -3.618, -5.738], [-2.55, -7.231, -5.731], [-1.272, -2.716, -5.736], [-3.83, -5.423, -4.465], [-3.827, -1.806, -4.46], [-2.551, -0.907, -4.477], [-5.108, -4.522, -4.474], [-2.554, -4.521, -4.474], [-5.106, -0.909, -4.466], [-1.273, -1.806, -4.459], [-6.385, -5.423, -4.467], [-6.387, -6.323, -3.194], [-3.832, -6.323, -3.194], [-3.832, -2.71, -3.194], [-1.278, -2.71, -3.194], [-5.11, -3.613, -3.194], [-2.555, -3.613, -3.194], [-2.555, 0.0, -3.194], [0.0, 0.0, -3.194], [-5.11, -4.517, -1.916], [-2.555, -4.517, -1.916], [-2.555, -0.903, -1.916], [-5.11, -0.903, -1.916], [-3.832, -1.807, -1.916], [-1.278, -1.807, -1.916], [-3.832, -5.42, -1.916], [-6.387, -5.42, -1.916], [-3.832, -2.71, -0.639], [-1.278, -2.71, -0.639], [-3.832, -6.323, -0.639], [-6.387, -6.323, -0.639], [-2.555, 0.0, -0.639], [0.0, 0.0, -0.639], [-2.555, -3.613, -0.639], [-5.11, -3.613, -0.639], [-2.555, -0.903, 0.639], [-5.11, -0.903, 0.639], [-2.555, -4.517, 0.639], [-5.11, -4.517, 0.639], [-3.832, -5.42, 0.639], [-6.387, -5.42, 0.639], [-1.278, -1.807, 0.639], [-3.832, -1.807, 0.639], [-3.832, -6.323, 1.916], [-6.387, -6.323, 1.916], [-1.278, -2.71, 1.916], [-3.832, -2.71, 1.916], [-2.555, -3.613, 1.916], [-5.11, -3.613, 1.916], [0.0, 0.0, 1.916], [-2.555, 0.0, 1.916], [-2.555, -4.517, 3.194], [-5.11, -4.517, 3.194], [-5.11, -0.903, 3.194], [-2.555, -0.903, 3.194], [-1.278, -1.807, 3.194], [-3.832, -1.807, 3.194], [-6.387, -5.42, 3.194], [-3.832, -5.42, 3.194], [-5.113, -3.618, 4.464], [-3.838, -2.714, 4.468], [-2.558, -3.614, 4.459], [-1.28, -2.715, 4.469], [-5.114, -7.23, 4.464], [-2.558, -7.232, 4.474], [-6.393, -6.327, 4.478], [-3.836, -6.328, 4.48], [-2.556, -0.899, 5.738], [-1.284, -1.806, 5.727], [-3.828, -1.806, 5.728], [-2.561, -4.536, 5.744], [-6.396, -5.432, 5.74], [-5.119, -4.534, 5.748], [-3.836, -5.429, 5.741], [-5.112, -0.91, 5.765], [-5.11, -3.585, 6.988], [-1.292, -2.739, 6.99], [-3.821, -2.737, 6.991], [-2.557, -3.615, 6.998], [-5.111, -7.214, 7.017], [-6.39, -6.338, 7.059], [-3.831, -6.339, 7.058], [-7.664, -7.238, 7.067], [-2.552, -0.924, 8.217], [-3.861, -5.322, 8.23], [-6.354, -5.324, 8.233], [-1.315, -1.819, 8.235], [-3.791, -1.816, 8.236], [-5.108, -4.458, 8.277], [-2.552, -4.524, 8.312], [-5.109, -1.048, 8.334], [-2.554, -2.93, 9.796], [-5.105, -2.809, 9.959], [-5.109, -5.385, 9.994], [-5.11, -0.34, 10.111], [-2.554, -0.547, 10.153], [-2.551, -5.286, 10.206], [-3.856, -4.06, 11.777], [-6.36, -4.061, 11.778], [-1.271, -1.694, 11.803], [-3.835, -1.695, 11.805], [-6.357, -6.494, 11.851], [-3.86, -6.494, 11.852], [-2.554, -2.888, 13.604], [-2.553, -0.488, 13.609], [-5.109, -0.476, 13.592], [-2.553, -5.27, 13.581], [-5.109, -5.27, 13.613], [-5.108, -2.881, 13.61], [-3.832, -1.677, 15.376], [-1.276, -1.677, 15.376], [-3.828, -6.493, 15.364], [-6.39, -6.493, 15.365], [-6.391, -4.084, 15.378], [-3.827, -4.084, 15.379], [-2.555, -5.292, 17.149], [-2.554, -2.878, 17.153], [-5.11, -2.878, 17.154], [-5.109, -0.472, 17.15], [-2.555, -0.472, 17.145], [-5.109, -5.29, 17.145], [-3.833, -4.086, 18.922], [-6.387, -4.086, 18.923], [-1.281, -1.675, 18.934], [-3.828, -1.675, 18.935], [-6.383, -6.495, 18.92], [-3.837, -6.495, 18.921], [-5.111, -0.455, 20.686], [-2.554, -5.292, 20.688], [-5.111, -5.299, 20.695], [-5.109, -2.899, 20.689], [-2.556, -2.886, 20.705], [-2.554, -0.454, 20.719]]}, "structure_relaxed_in_r2scan": {"lattice_angstrom": [[-5.11, 0.0, 0.0], [-2.555, -7.227, 0.0], [-0.001, -2.416, 35.586]], "species": ["Ni", "Ni", "Ni", "Ni", "Ni", "Ni", "V", "V", "Ni", "Ni", "V", "Ni", "N", "N", "N", "B", "B", "B", "B", "N", "B", "N", "N", "B", "B", "N", "B", "N", "N", "N", "N", "B", "B", "N", "B", "B", "B", "N", "B", "N", "N", "B", "B", "N", "B", "B", "N", "N", "N", "N", "B", "B", "N", "N", "N", "N", "B", "B", "B", "B", "N", "N", "N", "N", "B", "B", "B", "B", "N", "N", "N", "N", "B", "B", "B", "B", "N", "N", "N", "N", "B", "B", "B", "B", "N", "N", "N", "N", "B", "B", "B", "B", "N", "N", "N", "N", "B", "B", "B", "B", "B", "N", "B", "N", "B", "B", "N", "N", "N", "B", "B", "N", "B", "N", "B", "N", "B", "N", "N", "B", "B", "N", "N", "B", "N", "B", "B", "B", "B", "N", "N", "N", "Ni", "V", "Ni", "Ni", "V", "V", "Ni", "Ni", "Ni", "Ni", "Ni", "Ni", "V", "Ni", "V", "Ni", "V", "Ni", "Ni", "Ni", "Ni", "Ni", "Ni", "Ni", "V", "Ni", "V", "Ni", "V", "Ni", "Ni", "Ni", "Ni", "Ni", "Ni", "Ni", "V", "Ni", "V", "Ni", "V", "Ni"], "cartesian_positions_angstrom": [[-6.407, -6.487, -13.136], [-3.807, -6.487, -13.132], [-1.289, -1.682, -13.085], [-3.816, -1.682, -13.088], [-3.798, -4.051, -13.088], [-6.421, -4.051, -13.089], [-5.113, -5.226, -11.511], [-5.1, -0.533, -11.42], [-2.554, -0.323, -11.363], [-2.56, -5.411, -11.27], [-2.551, -2.803, -11.236], [-5.106, -2.922, -11.071], [-2.555, -1.032, -9.597], [-5.11, -4.535, -9.609], [-2.555, -4.452, -9.561], [-3.876, -1.81, -9.529], [-1.231, -1.809, -9.527], [-3.8, -5.33, -9.526], [-6.42, -5.33, -9.527], [-5.107, -0.917, -9.488], [-5.111, -7.237, -8.353], [-3.833, -6.33, -8.338], [-6.387, -6.326, -8.336], [-2.553, -7.212, -8.307], [-5.11, -3.617, -8.282], [-3.845, -2.73, -8.275], [-2.556, -3.586, -8.281], [-1.266, -2.731, -8.271], [-2.554, -0.898, -7.044], [-2.557, -4.525, -7.025], [-5.108, -4.53, -7.022], [-6.385, -5.423, -7.024], [-3.835, -5.427, -7.026], [-5.108, -0.894, -7.009], [-3.834, -1.8, -7.014], [-1.273, -1.799, -7.012], [-5.11, -7.233, -5.756], [-3.832, -6.332, -5.75], [-5.112, -3.617, -5.742], [-3.835, -2.715, -5.743], [-6.386, -6.329, -5.748], [-2.556, -3.618, -5.744], [-2.553, -7.233, -5.743], [-1.278, -2.712, -5.738], [-3.834, -5.422, -4.472], [-3.833, -1.809, -4.47], [-2.556, -0.905, -4.472], [-5.111, -4.52, -4.469], [-2.555, -4.519, -4.469], [-5.111, -0.906, -4.464], [-1.279, -1.807, -4.465], [-6.388, -5.421, -4.47], [-6.387, -6.323, -3.194], [-3.832, -6.323, -3.194], [-3.832, -2.71, -3.194], [-1.278, -2.71, -3.194], [-5.11, -3.613, -3.194], [-2.555, -3.613, -3.194], [-2.555, 0.0, -3.194], [0.0, 0.0, -3.194], [-5.11, -4.517, -1.916], [-2.555, -4.517, -1.916], [-2.555, -0.903, -1.916], [-5.11, -0.903, -1.916], [-3.832, -1.807, -1.916], [-1.278, -1.807, -1.916], [-3.832, -5.42, -1.916], [-6.387, -5.42, -1.916], [-3.832, -2.71, -0.639], [-1.278, -2.71, -0.639], [-3.832, -6.323, -0.639], [-6.387, -6.323, -0.639], [-2.555, 0.0, -0.639], [0.0, 0.0, -0.639], [-2.555, -3.613, -0.639], [-5.11, -3.613, -0.639], [-2.555, -0.903, 0.639], [-5.11, -0.903, 0.639], [-2.555, -4.517, 0.639], [-5.11, -4.517, 0.639], [-3.832, -5.42, 0.639], [-6.387, -5.42, 0.639], [-1.278, -1.807, 0.639], [-3.832, -1.807, 0.639], [-3.832, -6.323, 1.916], [-6.387, -6.323, 1.916], [-1.278, -2.71, 1.916], [-3.832, -2.71, 1.916], [-2.555, -3.613, 1.916], [-5.11, -3.613, 1.916], [0.0, 0.0, 1.916], [-2.555, 0.0, 1.916], [-2.555, -4.517, 3.194], [-5.11, -4.517, 3.194], [-5.11, -0.903, 3.194], [-2.555, -0.903, 3.194], [-1.278, -1.807, 3.194], [-3.832, -1.807, 3.194], [-6.387, -5.42, 3.194], [-3.832, -5.42, 3.194], [-5.109, -3.616, 4.471], [-3.829, -2.711, 4.469], [-2.553, -3.617, 4.467], [-1.278, -2.71, 4.47], [-5.11, -7.232, 4.469], [-2.554, -7.231, 4.479], [-6.387, -6.329, 4.471], [-3.833, -6.329, 4.472], [-2.556, -0.89, 5.738], [-1.285, -1.799, 5.746], [-3.827, -1.799, 5.744], [-2.556, -4.53, 5.751], [-6.39, -5.427, 5.749], [-5.112, -4.526, 5.753], [-3.832, -5.426, 5.75], [-5.112, -0.902, 5.766], [-5.109, -3.583, 7.009], [-1.29, -2.731, 7.004], [-3.817, -2.73, 7.002], [-2.555, -3.616, 7.013], [-5.109, -7.204, 7.034], [-6.39, -6.322, 7.065], [-3.83, -6.321, 7.065], [-7.665, -7.234, 7.075], [-2.554, -0.91, 8.217], [-3.866, -5.325, 8.257], [-6.355, -5.324, 8.255], [-1.324, -1.808, 8.257], [-3.784, -1.809, 8.257], [-5.11, -4.445, 8.294], [-2.556, -4.529, 8.343], [-5.109, -1.032, 8.321], [-2.552, -2.926, 9.802], [-5.106, -2.808, 9.967], [-5.116, -5.414, 9.999], [-5.107, -0.33, 10.094], [-2.545, -0.536, 10.151], [-2.559, -5.232, 10.24], [-3.866, -4.057, 11.821], [-6.354, -4.057, 11.819], [-1.261, -1.688, 11.818], [-3.844, -1.689, 11.815], [-6.362, -6.492, 11.864], [-3.853, -6.493, 11.866], [-2.554, -2.87, 13.612], [-2.552, -0.482, 13.614], [-5.11, -0.468, 13.606], [-2.555, -5.263, 13.589], [-5.11, -5.269, 13.637], [-5.109, -2.867, 13.629], [-3.832, -1.666, 15.391], [-1.278, -1.666, 15.39], [-3.826, -6.485, 15.376], [-6.391, -6.486, 15.374], [-6.392, -4.073, 15.389], [-3.826, -4.073, 15.387], [-2.553, -5.282, 17.157], [-2.555, -2.868, 17.16], [-5.11, -2.869, 17.162], [-5.109, -0.462, 17.164], [-2.556, -0.461, 17.157], [-5.107, -5.28, 17.152], [-3.834, -4.076, 18.927], [-6.385, -4.076, 18.926], [-1.281, -1.667, 18.944], [-3.829, -1.666, 18.942], [-6.38, -6.483, 18.93], [-3.837, -6.483, 18.928], [-5.109, -0.452, 20.682], [-2.553, -5.277, 20.688], [-5.109, -5.28, 20.705], [-5.109, -2.892, 20.702], [-2.556, -2.878, 20.709], [-2.554, -0.446, 20.729]]}}, {"contact_face": "(110)", "contact_strains_percent": [3.5, 1.3], "area_angstrom2": 36.9, "formula": "B64N64Ni34V10", "electron_barrier_eV": 2.97, "hole_barrier_eV": 2.81, "interface_energy_J_per_m2": 3.96, "k_mesh": [6, 4, 1], "largest_force_eV_per_angstrom": 0.326, "relaxation_settled": true, "thickest_mixed_layer_angstrom": 0.0, "contact_atoms": 44, "contact_atoms_over_3.6_angstrom_from_the_semiconductors": 28, "structure_from_the_learned_potential": {"lattice_angstrom": [[5.11, 0.0, 0.0], [0.0, 7.227, 0.0], [1.279, -1.806, 34.715]], "species": ["Ni", "Ni", "Ni", "Ni", "V", "V", "Ni", "Ni", "Ni", "Ni", "Ni", "Ni", "N", "N", "N", "N", "B", "B", "B", "B", "N", "N", "N", "B", "N", "B", "B", "B", "N", "N", "N", "N", "B", "B", "B", "B", "B", "N", "B", "N", "B", "B", "N", "N", "N", "B", "N", "B", "N", "B", "B", "N", "N", "N", "N", "N", "B", "B", "B", "B", "N", "N", "N", "N", "B", "B", "B", "B", "N", "N", "N", "N", "B", "B", "B", "B", "N", "N", "N", "N", "B", "B", "B", "B", "N", "N", "N", "N", "B", "B", "B", "B", "N", "N", "N", "N", "B", "B", "B", "B", "B", "B", "N", "N", "B", "B", "N", "N", "N", "N", "N", "B", "B", "N", "B", "B", "B", "B", "B", "B", "N", "N", "N", "N", "B", "B", "N", "N", "B", "B", "N", "N", "B", "B", "B", "B", "N", "N", "N", "N", "Ni", "Ni", "Ni", "Ni", "Ni", "Ni", "V", "V", "Ni", "Ni", "Ni", "Ni", "V", "V", "Ni", "Ni", "Ni", "Ni", "Ni", "Ni", "V", "V", "Ni", "Ni", "Ni", "Ni", "Ni", "Ni", "V", "V", "Ni", "Ni"], "cartesian_positions_angstrom": [[5.104, 5.782, -13.706], [2.551, 5.782, -13.707], [5.106, 2.169, -13.707], [2.549, 2.169, -13.707], [3.827, 4.0, -12.569], [1.272, 0.387, -12.569], [1.275, 3.991, -12.502], [3.83, 0.378, -12.502], [2.53, 5.796, -11.338], [0.011, 5.791, -11.337], [5.085, 2.184, -11.339], [2.567, 2.178, -11.339], [5.104, 6.248, -9.496], [2.554, 6.247, -9.499], [2.553, 2.643, -9.503], [-0.002, 2.638, -9.5], [1.274, 5.513, -9.439], [3.829, 1.893, -9.44], [1.278, 1.913, -9.418], [3.83, 5.524, -9.414], [1.28, 4.48, -8.32], [1.276, 0.866, -8.324], [3.833, 0.864, -8.314], [2.554, 3.613, -8.3], [3.832, 4.477, -8.315], [0.001, -0.0, -8.301], [2.554, 0.002, -8.307], [5.114, 3.616, -8.304], [2.556, 6.318, -7.02], [5.113, 2.706, -7.016], [5.112, 6.314, -7.017], [2.555, 2.702, -7.015], [1.28, 5.414, -7.003], [3.835, 1.8, -6.999], [3.835, 5.418, -7.0], [1.279, 1.795, -7.005], [2.554, -0.002, -5.738], [1.28, 4.505, -5.742], [-0.0, 3.612, -5.738], [3.834, 0.894, -5.744], [5.111, -0.006, -5.739], [2.556, 3.606, -5.738], [3.829, 4.506, -5.745], [1.274, 0.896, -5.746], [5.112, 2.71, -4.472], [1.283, 5.421, -4.465], [2.556, 6.32, -4.471], [3.837, 1.804, -4.466], [5.113, 6.317, -4.472], [3.834, 5.423, -4.468], [1.275, 1.8, -4.466], [2.553, 2.702, -4.472], [3.832, 4.517, -3.194], [3.832, 0.903, -3.194], [1.278, 4.517, -3.194], [1.278, 0.903, -3.194], [0.0, 0.0, -3.194], [0.0, 3.613, -3.194], [2.555, 0.0, -3.194], [2.555, 3.613, -3.194], [0.0, 6.323, -1.916], [0.0, 2.71, -1.916], [2.555, 6.323, -1.916], [2.555, 2.71, -1.916], [1.278, 1.807, -1.916], [1.278, 5.42, -1.916], [3.832, 1.807, -1.916], [3.832, 5.42, -1.916], [1.278, 0.903, -0.639], [1.278, 4.517, -0.639], [3.832, 0.903, -0.639], [3.832, 4.517, -0.639], [2.555, 3.613, -0.639], [2.555, 7.227, -0.639], [5.11, 3.613, -0.639], [5.11, 7.227, -0.639], [2.555, 2.71, 0.639], [2.555, 6.323, 0.639], [0.0, 2.71, 0.639], [0.0, 6.323, 0.639], [3.832, 5.42, 0.639], [3.832, 1.807, 0.639], [1.278, 5.42, 0.639], [1.278, 1.807, 0.639], [3.832, 4.517, 1.916], [3.832, 0.903, 1.916], [1.278, 4.517, 1.916], [1.278, 0.903, 1.916], [0.0, 0.0, 1.916], [0.0, 3.613, 1.916], [2.555, 0.0, 1.916], [2.555, 3.613, 1.916], [0.0, 6.323, 3.194], [0.0, 2.71, 3.194], [2.555, 6.323, 3.194], [2.555, 2.71, 3.194], [1.278, 1.807, 3.194], [1.278, 5.42, 3.194], [3.832, 1.807, 3.194], [3.832, 5.42, 3.194], [2.554, -0.006, 4.467], [0.001, 0.001, 4.463], [1.266, 4.519, 4.472], [1.278, 0.899, 4.473], [-0.007, 3.614, 4.47], [2.543, 3.616, 4.469], [3.823, 4.513, 4.473], [3.829, 0.898, 4.477], [5.106, 6.324, 5.744], [2.549, 6.316, 5.746], [0.003, 2.7, 5.745], [1.271, 5.422, 5.738], [3.831, 5.424, 5.736], [2.557, 2.708, 5.751], [1.283, 1.806, 5.739], [3.834, 1.806, 5.743], [0.005, 3.608, 6.999], [2.556, 0.002, 6.996], [2.565, 3.622, 7.005], [5.112, 0.0, 7.003], [3.845, 4.521, 7.016], [3.833, 0.901, 7.023], [1.278, 4.517, 7.017], [1.278, 0.903, 7.021], [3.833, 1.82, 8.306], [3.837, 5.437, 8.302], [0.001, 2.682, 8.317], [2.556, 2.686, 8.318], [1.28, 1.82, 8.306], [1.275, 5.437, 8.302], [2.556, 6.298, 8.311], [0.0, 6.307, 8.326], [0.001, 3.733, 9.413], [2.552, 0.11, 9.418], [2.556, 3.725, 9.438], [5.109, 0.116, 9.445], [3.837, 4.463, 9.499], [1.274, 4.463, 9.498], [3.822, 0.844, 9.499], [1.284, 0.847, 9.502], [1.29, 3.987, 11.333], [3.844, 0.374, 11.335], [3.81, 3.992, 11.336], [1.255, 0.378, 11.338], [5.106, 5.798, 12.497], [2.551, 2.185, 12.497], [2.548, 5.807, 12.562], [5.103, 2.194, 12.562], [1.272, 3.976, 13.703], [3.828, 3.977, 13.703], [3.827, 0.363, 13.704], [1.273, 0.364, 13.704], [5.104, 5.78, 14.898], [2.549, 2.167, 14.898], [5.104, 2.169, 14.922], [2.549, 5.783, 14.922], [1.273, 3.976, 16.14], [3.828, 0.363, 16.14], [3.828, 3.976, 16.141], [1.273, 0.362, 16.141], [2.55, 5.782, 17.355], [5.105, 2.168, 17.355], [2.551, 2.169, 17.356], [5.106, 5.782, 17.356], [3.828, 3.976, 18.57], [1.273, 0.363, 18.57], [1.273, 3.976, 18.571], [3.828, 0.362, 18.571], [5.105, 5.78, 19.811], [2.55, 2.166, 19.811], [5.105, 2.169, 19.788], [2.55, 5.782, 19.788]]}, "structure_relaxed_in_r2scan": {"lattice_angstrom": [[5.11, 0.0, 0.0], [0.0, 7.227, 0.0], [1.274, -1.829, 34.753]], "species": ["Ni", "Ni", "Ni", "Ni", "V", "V", "Ni", "Ni", "Ni", "Ni", "Ni", "Ni", "N", "N", "N", "N", "B", "B", "B", "B", "N", "N", "N", "B", "N", "B", "B", "B", "N", "N", "N", "N", "B", "B", "B", "B", "B", "N", "B", "N", "B", "B", "N", "N", "N", "B", "N", "B", "N", "B", "B", "N", "N", "N", "N", "N", "B", "B", "B", "B", "N", "N", "N", "N", "B", "B", "B", "B", "N", "N", "N", "N", "B", "B", "B", "B", "N", "N", "N", "N", "B", "B", "B", "B", "N", "N", "N", "N", "B", "B", "B", "B", "N", "N", "N", "N", "B", "B", "B", "B", "B", "B", "N", "N", "B", "B", "N", "N", "N", "N", "N", "B", "B", "N", "B", "B", "B", "B", "B", "B", "N", "N", "N", "N", "B", "B", "N", "N", "B", "B", "N", "N", "B", "B", "B", "B", "N", "N", "N", "N", "Ni", "Ni", "Ni", "Ni", "Ni", "Ni", "V", "V", "Ni", "Ni", "Ni", "Ni", "V", "V", "Ni", "Ni", "Ni", "Ni", "Ni", "Ni", "V", "V", "Ni", "Ni", "Ni", "Ni", "Ni", "Ni", "V", "V", "Ni", "Ni"], "cartesian_positions_angstrom": [[5.104, 5.807, -13.725], [2.561, 5.807, -13.725], [5.116, 2.194, -13.726], [2.549, 2.194, -13.726], [3.833, 4.015, -12.582], [1.278, 0.401, -12.582], [1.278, 4.011, -12.516], [3.833, 0.397, -12.516], [2.532, 5.797, -11.349], [0.024, 5.796, -11.349], [5.087, 2.182, -11.349], [2.579, 2.182, -11.35], [5.111, 6.286, -9.504], [2.558, 6.284, -9.505], [2.556, 2.67, -9.507], [0.002, 2.67, -9.506], [1.279, 5.538, -9.45], [3.834, 1.923, -9.451], [1.279, 1.931, -9.436], [3.835, 5.545, -9.436], [1.28, 4.508, -8.318], [1.281, 0.892, -8.317], [3.833, 0.895, -8.317], [2.555, 3.638, -8.324], [3.833, 4.506, -8.32], [-0.001, 0.028, -8.322], [2.559, 0.024, -8.32], [5.113, 3.639, -8.323], [2.555, 6.323, -7.017], [5.11, 2.716, -7.019], [5.112, 6.328, -7.022], [2.558, 2.711, -7.023], [1.277, 5.422, -7.014], [3.836, 1.811, -7.014], [3.835, 5.426, -7.017], [1.277, 1.816, -7.015], [2.556, 0.0, -5.747], [1.282, 4.511, -5.746], [0.001, 3.616, -5.748], [3.833, 0.901, -5.744], [5.11, 0.002, -5.749], [2.557, 3.609, -5.749], [3.832, 4.515, -5.75], [1.279, 0.901, -5.751], [5.11, 2.716, -4.47], [1.276, 5.42, -4.471], [2.557, 6.323, -4.469], [3.834, 1.809, -4.47], [5.109, 6.327, -4.47], [3.834, 5.418, -4.471], [1.275, 1.807, -4.472], [2.554, 2.711, -4.468], [3.832, 4.517, -3.194], [3.832, 0.903, -3.194], [1.278, 4.517, -3.194], [1.278, 0.903, -3.194], [0.0, 0.0, -3.194], [0.0, 3.613, -3.194], [2.555, 0.0, -3.194], [2.555, 3.613, -3.194], [0.0, 6.323, -1.916], [0.0, 2.71, -1.916], [2.555, 6.323, -1.916], [2.555, 2.71, -1.916], [1.278, 1.807, -1.916], [1.278, 5.42, -1.916], [3.832, 1.807, -1.916], [3.832, 5.42, -1.916], [1.278, 0.903, -0.639], [1.278, 4.517, -0.639], [3.832, 0.903, -0.639], [3.832, 4.517, -0.639], [2.555, 3.613, -0.639], [2.555, 7.227, -0.639], [5.11, 3.613, -0.639], [5.11, 7.227, -0.639], [2.555, 2.71, 0.639], [2.555, 6.323, 0.639], [0.0, 2.71, 0.639], [0.0, 6.323, 0.639], [3.832, 5.42, 0.639], [3.832, 1.807, 0.639], [1.278, 5.42, 0.639], [1.278, 1.807, 0.639], [3.832, 4.517, 1.916], [3.832, 0.903, 1.916], [1.278, 4.517, 1.916], [1.278, 0.903, 1.916], [0.0, 0.0, 1.916], [0.0, 3.613, 1.916], [2.555, 0.0, 1.916], [2.555, 3.613, 1.916], [0.0, 6.323, 3.194], [0.0, 2.71, 3.194], [2.555, 6.323, 3.194], [2.555, 2.71, 3.194], [1.278, 1.807, 3.194], [1.278, 5.42, 3.194], [3.832, 1.807, 3.194], [3.832, 5.42, 3.194], [2.559, 0.004, 4.471], [0.001, 0.002, 4.472], [1.278, 4.518, 4.47], [1.278, 0.908, 4.469], [0.0, 3.612, 4.469], [2.554, 3.612, 4.47], [3.832, 4.517, 4.469], [3.838, 0.91, 4.47], [5.11, 6.323, 5.75], [2.557, 6.323, 5.75], [0.0, 2.712, 5.748], [1.278, 5.425, 5.746], [3.834, 5.422, 5.745], [2.555, 2.714, 5.752], [1.278, 1.811, 5.746], [3.833, 1.812, 5.745], [0.002, 3.621, 7.016], [2.554, 0.009, 7.018], [2.557, 3.621, 7.022], [5.111, 0.003, 7.022], [3.834, 4.522, 7.017], [3.836, 0.908, 7.014], [1.28, 4.521, 7.015], [1.274, 0.91, 7.017], [3.835, 1.824, 8.324], [3.831, 5.44, 8.324], [0.001, 2.699, 8.32], [2.557, 2.693, 8.317], [1.277, 1.827, 8.325], [1.281, 5.439, 8.322], [2.556, 6.31, 8.321], [0.001, 6.298, 8.315], [-0.001, 3.738, 9.437], [2.556, 0.121, 9.438], [2.558, 3.72, 9.452], [5.11, 0.101, 9.45], [3.83, 4.475, 9.508], [1.282, 4.47, 9.504], [3.836, 0.857, 9.508], [1.275, 0.856, 9.506], [1.301, 3.971, 11.347], [3.856, 0.357, 11.348], [3.808, 3.971, 11.348], [1.253, 0.357, 11.347], [5.109, 5.798, 12.514], [2.554, 2.185, 12.514], [2.553, 5.802, 12.58], [5.108, 2.189, 12.58], [1.27, 3.981, 13.723], [3.836, 3.981, 13.724], [3.825, 0.367, 13.724], [1.281, 0.368, 13.723], [5.108, 5.791, 14.902], [2.552, 2.178, 14.902], [5.107, 2.169, 14.938], [2.552, 5.782, 14.938], [1.273, 3.98, 16.162], [3.828, 0.366, 16.162], [3.832, 3.98, 16.162], [1.277, 0.366, 16.162], [2.552, 5.783, 17.375], [5.107, 2.169, 17.375], [2.552, 2.175, 17.375], [5.107, 5.788, 17.375], [3.832, 3.979, 18.588], [1.277, 0.366, 18.588], [1.272, 3.978, 18.588], [3.827, 0.365, 18.588], [5.107, 5.789, 19.848], [2.552, 2.176, 19.848], [5.107, 2.167, 19.812], [2.552, 5.78, 19.812]]}}, {"contact_face": "(101)", "contact_strains_percent": [3.5, -3.5], "area_angstrom2": 55.4, "formula": "B96N96Ni56V20", "electron_barrier_eV": 3.16, "hole_barrier_eV": 2.62, "interface_energy_J_per_m2": 4.08, "k_mesh": [4, 4, 1], "largest_force_eV_per_angstrom": 0.349, "relaxation_settled": true, "thickest_mixed_layer_angstrom": 0.0, "contact_atoms": 76, "contact_atoms_over_3.6_angstrom_from_the_semiconductors": 52, "structure_from_the_learned_potential": {"lattice_angstrom": [[0.0, 7.227, 0.0], [-7.665, 0.0, 0.0], [-1.038, -3.615, 36.071]], "species": ["Ni", "Ni", "Ni", "Ni", "Ni", "Ni", "Ni", "Ni", "Ni", "Ni", "Ni", "Ni", "V", "V", "V", "V", "Ni", "Ni", "Ni", "Ni", "N", "N", "N", "N", "B", "B", "N", "N", "B", "B", "B", "B", "B", "B", "N", "N", "N", "N", "B", "B", "N", "N", "B", "B", "N", "N", "N", "N", "B", "B", "B", "B", "B", "N", "N", "B", "B", "B", "B", "B", "N", "B", "N", "N", "B", "N", "N", "N", "B", "N", "B", "B", "B", "N", "B", "B", "N", "N", "N", "N", "N", "N", "N", "N", "N", "N", "B", "B", "B", "B", "B", "B", "N", "N", "N", "N", "N", "N", "B", "B", "B", "B", "B", "B", "N", "N", "N", "N", "N", "N", "B", "B", "B", "B", "B", "B", "N", "N", "N", "N", "N", "N", "B", "B", "B", "B", "B", "B", "N", "N", "N", "N", "N", "N", "B", "B", "B", "B", "B", "B", "N", "N", "N", "N", "N", "N", "B", "B", "B", "B", "B", "B", "N", "N", "B", "N", "B", "B", "B", "N", "N", "N", "B", "B", "N", "B", "N", "B", "N", "B", "N", "B", "B", "N", "N", "B", "B", "B", "N", "B", "B", "N", "B", "B", "N", "N", "N", "N", "B", "N", "B", "N", "B", "B", "N", "N", "N", "N", "B", "B", "B", "B", "B", "B", "N", "N", "B", "B", "N", "N", "N", "N", "Ni", "Ni", "Ni", "Ni", "V", "V", "V", "V", "Ni", "Ni", "Ni", "Ni", "Ni", "Ni", "Ni", "Ni", "Ni", "Ni", "Ni", "Ni", "V", "V", "V", "V", "Ni", "Ni", "Ni", "Ni", "Ni", "Ni", "Ni", "Ni", "Ni", "Ni", "Ni", "Ni", "V", "V", "V", "V", "Ni", "Ni", "Ni", "Ni", "Ni", "Ni", "Ni", "Ni", "Ni", "Ni", "Ni", "Ni", "V", "V", "V", "V"], "cartesian_positions_angstrom": [[-2.008, 3.901, -14.196], [-2.008, 0.288, -14.196], [-5.788, 2.112, -14.074], [-5.788, 5.726, -14.074], [-0.475, 2.096, -13.459], [-0.475, 5.709, -13.46], [-4.28, 3.903, -13.232], [-4.28, 0.29, -13.232], [-2.756, 2.09, -12.623], [-2.756, 5.704, -12.623], [-6.572, 0.315, -12.584], [-6.572, 3.929, -12.584], [-1.216, 3.901, -11.963], [-1.216, 0.288, -11.963], [-5.018, 2.159, -11.635], [-5.018, 5.772, -11.635], [-7.504, 2.05, -11.224], [-7.505, 5.664, -11.225], [-3.279, 0.301, -11.01], [-3.279, 3.914, -11.01], [-5.088, 2.626, -9.586], [-5.09, 6.233, -9.584], [-2.563, 6.341, -9.534], [-2.568, 2.723, -9.532], [-3.793, 1.817, -9.524], [-3.788, 5.435, -9.528], [-7.66, 2.674, -9.475], [-7.662, 6.288, -9.476], [-1.28, 1.945, -9.446], [-6.386, 1.895, -9.453], [-1.28, 5.556, -9.446], [-6.39, 5.505, -9.454], [-5.094, -0.012, -8.328], [-5.093, 3.606, -8.329], [-6.373, 0.875, -8.327], [-6.377, 4.486, -8.328], [-1.288, 0.905, -8.311], [-1.292, 4.516, -8.311], [-7.663, 0.037, -8.297], [-7.668, 3.649, -8.295], [-3.828, 4.493, -8.3], [-3.829, 0.877, -8.29], [-2.559, 0.004, -8.276], [-2.563, 3.618, -8.279], [-5.107, 6.319, -7.036], [-5.105, 2.708, -7.039], [-7.663, 6.335, -7.02], [-7.662, 2.714, -7.021], [-3.836, 5.411, -7.01], [-6.376, 1.809, -7.011], [-3.83, 1.806, -7.008], [-6.381, 5.422, -7.013], [-1.277, 5.433, -7.0], [-2.559, 6.321, -7.008], [-2.555, 2.715, -7.01], [-1.281, 1.822, -6.999], [-5.097, -0.002, -5.749], [-5.101, 3.607, -5.746], [-7.654, 3.612, -5.738], [-7.652, 0.003, -5.738], [-6.375, 0.899, -5.753], [-2.544, 3.613, -5.735], [-6.377, 4.515, -5.75], [-1.266, 4.515, -5.746], [-2.545, -0.001, -5.736], [-1.267, 0.901, -5.745], [-3.822, 0.9, -5.743], [-3.824, 4.509, -5.743], [-6.38, 1.805, -4.471], [-5.105, 6.321, -4.477], [-3.829, 1.809, -4.463], [-3.827, 5.418, -4.465], [-1.272, 1.808, -4.464], [-2.55, 2.708, -4.472], [-1.267, 5.418, -4.464], [-6.379, 5.418, -4.466], [-7.659, 2.705, -4.47], [-7.656, 6.322, -4.473], [-2.547, 6.318, -4.472], [-5.108, 2.708, -4.472], [-1.278, 4.517, -3.194], [-1.278, 0.903, -3.194], [-6.387, 4.517, -3.194], [-6.387, 0.903, -3.194], [-3.832, 4.517, -3.194], [-3.832, 0.903, -3.194], [0.0, 0.0, -3.194], [0.0, 3.613, -3.194], [-5.11, 0.0, -3.194], [-5.11, 3.613, -3.194], [-2.555, 0.0, -3.194], [-2.555, 3.613, -3.194], [0.0, 6.323, -1.916], [0.0, 2.71, -1.916], [-5.11, 6.323, -1.916], [-5.11, 2.71, -1.916], [-2.555, 6.323, -1.916], [-2.555, 2.71, -1.916], [-6.387, 1.807, -1.916], [-6.387, 5.42, -1.916], [-3.832, 1.807, -1.916], [-3.832, 5.42, -1.916], [-1.278, 1.807, -1.916], [-1.278, 5.42, -1.916], [-6.387, 0.903, -0.639], [-6.387, 4.517, -0.639], [-3.832, 0.903, -0.639], [-3.832, 4.517, -0.639], [-1.278, 0.903, -0.639], [-1.278, 4.517, -0.639], [-5.11, 3.613, -0.639], [-5.11, 7.227, -0.639], [-2.555, 3.613, -0.639], [-2.555, 7.227, -0.639], [0.0, 3.613, -0.639], [0.0, 7.227, -0.639], [-5.11, 2.71, 0.639], [-5.11, 6.323, 0.639], [-2.555, 2.71, 0.639], [-2.555, 6.323, 0.639], [-7.665, 2.71, 0.639], [-7.665, 6.323, 0.639], [-3.832, 5.42, 0.639], [-3.832, 1.807, 0.639], [-1.278, 5.42, 0.639], [-1.278, 1.807, 0.639], [-6.387, 5.42, 0.639], [-6.387, 1.807, 0.639], [-3.832, 4.517, 1.916], [-3.832, 0.903, 1.916], [-1.278, 4.517, 1.916], [-1.278, 0.903, 1.916], [-6.387, 4.517, 1.916], [-6.387, 0.903, 1.916], [-2.555, 0.0, 1.916], [-2.555, 3.613, 1.916], [0.0, 0.0, 1.916], [0.0, 3.613, 1.916], [-5.11, 0.0, 1.916], [-5.11, 3.613, 1.916], [-2.555, 6.323, 3.194], [-2.555, 2.71, 3.194], [0.0, 6.323, 3.194], [0.0, 2.71, 3.194], [-5.11, 6.323, 3.194], [-5.11, 2.71, 3.194], [-1.278, 1.807, 3.194], [-1.278, 5.42, 3.194], [-6.387, 1.807, 3.194], [-6.387, 5.42, 3.194], [-3.832, 1.807, 3.194], [-3.832, 5.42, 3.194], [-6.391, 4.513, 4.47], [-6.382, 0.898, 4.474], [-5.103, -0.002, 4.462], [-1.279, 4.514, 4.472], [-7.666, 3.609, 4.466], [0.003, 0.003, 4.462], [-2.557, 3.614, 4.465], [-3.833, 4.514, 4.472], [-1.277, 0.9, 4.469], [-3.828, 0.899, 4.473], [-5.11, 3.612, 4.463], [-2.552, 0.001, 4.468], [-5.114, 6.313, 5.738], [-6.392, 5.415, 5.733], [0.002, 2.703, 5.744], [-6.384, 1.804, 5.737], [-7.67, 6.319, 5.739], [-1.283, 5.42, 5.74], [-5.108, 2.7, 5.737], [-1.278, 1.806, 5.74], [-3.837, 5.408, 5.748], [-2.558, 2.707, 5.744], [-2.564, 6.318, 5.747], [-3.831, 1.8, 5.746], [-7.666, 0.012, 6.996], [-7.664, 3.622, 6.998], [-6.387, 0.899, 7.007], [-2.558, 0.002, 7.009], [-5.11, -0.012, 7.009], [-6.388, 4.515, 7.004], [-2.558, 3.615, 7.006], [-5.107, 3.609, 6.999], [-1.28, 0.909, 7.021], [-1.277, 4.521, 7.013], [-3.834, 4.507, 7.032], [-3.839, 0.889, 7.029], [-6.38, 1.806, 8.277], [-5.115, 6.292, 8.295], [-6.382, 5.423, 8.27], [-5.113, 2.682, 8.284], [-1.275, 5.452, 8.288], [-1.274, 1.842, 8.29], [-7.653, 6.322, 8.309], [-7.652, 2.704, 8.309], [-2.566, 6.294, 8.322], [-2.561, 2.677, 8.316], [-3.842, 1.792, 8.321], [-3.845, 5.404, 8.322], [0.012, 3.748, 9.438], [-2.548, 3.698, 9.442], [-7.652, 0.139, 9.44], [-2.541, 0.089, 9.445], [-1.271, 4.478, 9.468], [-1.268, 0.87, 9.467], [-5.146, 0.016, 9.523], [-5.146, 3.626, 9.52], [-6.373, 0.919, 9.533], [-6.373, 4.535, 9.524], [-3.84, 0.809, 9.575], [-3.846, 4.427, 9.578], [-5.663, 5.724, 11.005], [-5.662, 2.111, 11.006], [-1.444, 3.853, 11.215], [-1.443, 0.24, 11.215], [-3.925, 0.353, 11.632], [-3.926, 3.967, 11.632], [-0.065, 2.092, 11.955], [-0.065, 5.705, 11.955], [-2.372, 2.119, 12.578], [-2.372, 5.732, 12.578], [-6.188, 0.285, 12.612], [-6.188, 3.898, 12.613], [-4.664, 5.71, 13.225], [-4.664, 2.096, 13.225], [-0.805, 3.901, 13.447], [-0.805, 0.288, 13.447], [-3.154, 0.304, 14.069], [-3.154, 3.918, 14.069], [-6.934, 2.092, 14.187], [-6.934, 5.706, 14.187], [-5.401, 0.295, 14.91], [-1.595, 2.1, 14.94], [-5.402, 3.908, 14.91], [-1.595, 5.714, 14.94], [-3.88, 5.716, 15.643], [-0.015, 0.29, 15.748], [-3.88, 2.103, 15.643], [-0.015, 3.903, 15.748], [-2.336, 0.294, 16.441], [-6.148, 2.1, 16.502], [-2.336, 3.908, 16.441], [-6.148, 5.713, 16.502], [-4.622, 0.293, 17.237], [-0.791, 2.098, 17.267], [-4.622, 3.906, 17.237], [-0.791, 5.711, 17.267], [-6.896, 0.293, 18.063], [-3.086, 2.1, 18.001], [-6.896, 3.906, 18.063], [-3.086, 5.713, 18.001], [-5.358, 5.713, 18.828], [-1.523, 0.292, 18.798], [-5.358, 2.1, 18.828], [-1.523, 3.905, 18.798], [-3.832, 0.293, 19.56], [-7.643, 2.101, 19.622], [-3.832, 3.906, 19.559], [-7.643, 5.714, 19.622], [-6.099, 0.295, 20.423], [-2.3, 2.096, 20.314], [-6.099, 3.909, 20.423], [-2.3, 5.709, 20.314], [-0.72, 0.293, 21.125], [-4.581, 2.101, 21.154], [-0.72, 3.907, 21.125], [-4.581, 5.715, 21.154]]}, "structure_relaxed_in_r2scan": {"lattice_angstrom": [[0.0, 7.227, 0.0], [-7.665, 0.0, 0.0], [-1.004, -3.596, 36.048]], "species": ["Ni", "Ni", "Ni", "Ni", "Ni", "Ni", "Ni", "Ni", "Ni", "Ni", "Ni", "Ni", "V", "V", "V", "V", "Ni", "Ni", "Ni", "Ni", "N", "N", "N", "N", "B", "B", "N", "N", "B", "B", "B", "B", "B", "B", "N", "N", "N", "N", "B", "B", "N", "N", "B", "B", "N", "N", "N", "N", "B", "B", "B", "B", "B", "N", "N", "B", "B", "B", "B", "B", "N", "B", "N", "N", "B", "N", "N", "N", "B", "N", "B", "B", "B", "N", "B", "B", "N", "N", "N", "N", "N", "N", "N", "N", "N", "N", "B", "B", "B", "B", "B", "B", "N", "N", "N", "N", "N", "N", "B", "B", "B", "B", "B", "B", "N", "N", "N", "N", "N", "N", "B", "B", "B", "B", "B", "B", "N", "N", "N", "N", "N", "N", "B", "B", "B", "B", "B", "B", "N", "N", "N", "N", "N", "N", "B", "B", "B", "B", "B", "B", "N", "N", "N", "N", "N", "N", "B", "B", "B", "B", "B", "B", "N", "N", "B", "N", "B", "B", "B", "N", "N", "N", "B", "B", "N", "B", "N", "B", "N", "B", "N", "B", "B", "N", "N", "B", "B", "B", "N", "B", "B", "N", "B", "B", "N", "N", "N", "N", "B", "N", "B", "N", "B", "B", "N", "N", "N", "N", "B", "B", "B", "B", "B", "B", "N", "N", "B", "B", "N", "N", "N", "N", "Ni", "Ni", "Ni", "Ni", "V", "V", "V", "V", "Ni", "Ni", "Ni", "Ni", "Ni", "Ni", "Ni", "Ni", "Ni", "Ni", "Ni", "Ni", "V", "V", "V", "V", "Ni", "Ni", "Ni", "Ni", "Ni", "Ni", "Ni", "Ni", "Ni", "Ni", "Ni", "Ni", "V", "V", "V", "V", "Ni", "Ni", "Ni", "Ni", "Ni", "Ni", "Ni", "Ni", "Ni", "Ni", "Ni", "Ni", "V", "V", "V", "V"], "cartesian_positions_angstrom": [[-2.053, 3.835, -14.144], [-2.053, 0.222, -14.144], [-5.843, 2.049, -14.062], [-5.843, 5.662, -14.062], [-0.529, 2.028, -13.423], [-0.529, 5.642, -13.422], [-4.338, 3.832, -13.238], [-4.338, 0.219, -13.238], [-2.826, 2.026, -12.591], [-2.826, 5.639, -12.591], [-6.643, 0.252, -12.553], [-6.643, 3.866, -12.553], [-1.301, 3.828, -11.848], [-1.301, 0.214, -11.848], [-5.111, 2.142, -11.619], [-5.111, 5.756, -11.617], [-7.557, 1.999, -11.197], [-7.557, 5.612, -11.194], [-3.42, 0.272, -10.996], [-3.42, 3.885, -10.997], [-5.084, 2.643, -9.588], [-5.084, 6.256, -9.583], [-2.555, 6.346, -9.528], [-2.558, 2.734, -9.528], [-3.787, 1.826, -9.538], [-3.785, 5.44, -9.538], [-7.661, 2.688, -9.471], [-7.66, 6.303, -9.464], [-1.273, 1.94, -9.479], [-6.389, 1.906, -9.464], [-1.272, 5.551, -9.475], [-6.389, 5.517, -9.458], [-5.09, 0.008, -8.327], [-5.085, 3.617, -8.33], [-6.371, 0.89, -8.329], [-6.367, 4.5, -8.322], [-1.284, 0.915, -8.312], [-1.283, 4.524, -8.31], [-7.664, 0.054, -8.312], [-7.662, 3.662, -8.318], [-3.817, 4.505, -8.289], [-3.82, 0.892, -8.29], [-2.552, 0.014, -8.29], [-2.549, 3.624, -8.289], [-5.1, 6.324, -7.033], [-5.101, 2.712, -7.032], [-7.654, 6.33, -7.03], [-7.661, 2.719, -7.028], [-3.828, 5.425, -7.016], [-6.375, 1.814, -7.021], [-3.827, 1.811, -7.016], [-6.372, 5.429, -7.02], [-1.27, 5.435, -7.016], [-2.548, 6.324, -7.009], [-2.548, 2.713, -7.01], [-1.276, 1.82, -7.015], [-5.098, -0.006, -5.749], [-5.103, 3.617, -5.751], [-7.662, 3.616, -5.75], [-7.657, -0.003, -5.75], [-6.375, 0.897, -5.75], [-2.549, 3.613, -5.744], [-6.381, 4.518, -5.75], [-1.276, 4.522, -5.746], [-2.549, -0.005, -5.742], [-1.272, 0.901, -5.746], [-3.824, 0.896, -5.748], [-3.824, 4.515, -5.747], [-6.379, 1.809, -4.473], [-5.108, 6.318, -4.472], [-3.832, 1.805, -4.474], [-3.832, 5.416, -4.47], [-1.27, 1.807, -4.466], [-2.55, 2.708, -4.472], [-1.273, 5.417, -4.465], [-6.383, 5.419, -4.468], [-7.658, 2.711, -4.471], [-7.662, 6.317, -4.472], [-2.551, 6.316, -4.47], [-5.105, 2.713, -4.472], [-1.278, 4.517, -3.194], [-1.278, 0.903, -3.194], [-6.387, 4.517, -3.194], [-6.387, 0.903, -3.194], [-3.832, 4.517, -3.194], [-3.832, 0.903, -3.194], [0.0, 0.0, -3.194], [0.0, 3.613, -3.194], [-5.11, 0.0, -3.194], [-5.11, 3.613, -3.194], [-2.555, 0.0, -3.194], [-2.555, 3.613, -3.194], [0.0, 6.323, -1.916], [0.0, 2.71, -1.916], [-5.11, 6.323, -1.916], [-5.11, 2.71, -1.916], [-2.555, 6.323, -1.916], [-2.555, 2.71, -1.916], [-6.387, 1.807, -1.916], [-6.387, 5.42, -1.916], [-3.832, 1.807, -1.916], [-3.832, 5.42, -1.916], [-1.278, 1.807, -1.916], [-1.278, 5.42, -1.916], [-6.387, 0.903, -0.639], [-6.387, 4.517, -0.639], [-3.832, 0.903, -0.639], [-3.832, 4.517, -0.639], [-1.278, 0.903, -0.639], [-1.278, 4.517, -0.639], [-5.11, 3.613, -0.639], [-5.11, 7.227, -0.639], [-2.555, 3.613, -0.639], [-2.555, 7.227, -0.639], [0.0, 3.613, -0.639], [0.0, 7.227, -0.639], [-5.11, 2.71, 0.639], [-5.11, 6.323, 0.639], [-2.555, 2.71, 0.639], [-2.555, 6.323, 0.639], [-7.665, 2.71, 0.639], [-7.665, 6.323, 0.639], [-3.832, 5.42, 0.639], [-3.832, 1.807, 0.639], [-1.278, 5.42, 0.639], [-1.278, 1.807, 0.639], [-6.387, 5.42, 0.639], [-6.387, 1.807, 0.639], [-3.832, 4.517, 1.916], [-3.832, 0.903, 1.916], [-1.278, 4.517, 1.916], [-1.278, 0.903, 1.916], [-6.387, 4.517, 1.916], [-6.387, 0.903, 1.916], [-2.555, 0.0, 1.916], [-2.555, 3.613, 1.916], [0.0, 0.0, 1.916], [0.0, 3.613, 1.916], [-5.11, 0.0, 1.916], [-5.11, 3.613, 1.916], [-2.555, 6.323, 3.194], [-2.555, 2.71, 3.194], [0.0, 6.323, 3.194], [0.0, 2.71, 3.194], [-5.11, 6.323, 3.194], [-5.11, 2.71, 3.194], [-1.278, 1.807, 3.194], [-1.278, 5.42, 3.194], [-6.387, 1.807, 3.194], [-6.387, 5.42, 3.194], [-3.832, 1.807, 3.194], [-3.832, 5.42, 3.194], [-6.389, 4.52, 4.473], [-6.394, 0.903, 4.475], [-5.119, -0.004, 4.471], [-1.276, 4.518, 4.473], [-7.666, 3.614, 4.467], [-0.004, 0.002, 4.467], [-2.551, 3.612, 4.47], [-3.828, 4.516, 4.475], [-1.285, 0.9, 4.471], [-3.839, 0.896, 4.473], [-5.109, 3.612, 4.472], [-2.562, -0.0, 4.468], [-5.115, 6.325, 5.752], [-6.39, 5.424, 5.747], [-0.005, 2.712, 5.742], [-6.392, 1.81, 5.748], [-7.666, 6.327, 5.745], [-1.278, 5.424, 5.75], [-5.114, 2.712, 5.747], [-1.282, 1.811, 5.75], [-3.839, 5.424, 5.758], [-2.566, 2.709, 5.748], [-2.56, 6.325, 5.749], [-3.842, 1.806, 5.754], [-7.671, 0.017, 7.016], [-7.669, 3.628, 7.011], [-6.394, 0.902, 7.01], [-2.559, 0.012, 7.022], [-5.112, 0.007, 7.024], [-6.4, 4.523, 7.009], [-2.569, 3.626, 7.021], [-5.121, 3.618, 7.019], [-1.282, 0.915, 7.022], [-1.283, 4.527, 7.024], [-3.847, 4.516, 7.032], [-3.836, 0.897, 7.031], [-6.387, 1.813, 8.292], [-5.124, 6.301, 8.288], [-6.39, 5.422, 8.295], [-5.12, 2.695, 8.293], [-1.283, 5.46, 8.319], [-1.283, 1.856, 8.308], [-7.657, 6.321, 8.31], [-7.657, 2.712, 8.308], [-2.578, 6.301, 8.32], [-2.575, 2.694, 8.326], [-3.852, 1.804, 8.327], [-3.855, 5.412, 8.336], [-0.005, 3.736, 9.479], [-2.557, 3.707, 9.464], [-7.67, 0.124, 9.476], [-2.555, 0.092, 9.456], [-1.282, 4.484, 9.473], [-1.282, 0.878, 9.463], [-5.158, 0.005, 9.539], [-5.161, 3.623, 9.545], [-6.384, 0.913, 9.524], [-6.387, 4.531, 9.529], [-3.863, 0.824, 9.582], [-3.864, 4.436, 9.59], [-5.543, 5.689, 11.003], [-5.543, 2.075, 11.001], [-1.395, 3.809, 11.203], [-1.395, 0.197, 11.199], [-3.846, 0.34, 11.619], [-3.846, 3.952, 11.623], [0.008, 2.026, 11.864], [0.007, 5.64, 11.864], [-2.316, 2.065, 12.559], [-2.316, 5.679, 12.559], [-6.134, 0.224, 12.6], [-6.134, 3.837, 12.6], [-4.623, 5.645, 13.244], [-4.623, 2.031, 13.244], [-0.767, 3.843, 13.433], [-0.768, 0.23, 13.432], [-3.119, 0.251, 14.07], [-3.119, 3.864, 14.071], [-6.909, 2.037, 14.157], [-6.909, 5.65, 14.157], [-5.371, 0.244, 14.902], [-1.558, 2.052, 14.918], [-5.371, 3.858, 14.902], [-1.558, 5.665, 14.918], [-3.853, 5.667, 15.641], [0.005, 0.242, 15.732], [-3.853, 2.054, 15.641], [0.005, 3.856, 15.732], [-2.319, 0.244, 16.444], [-6.136, 2.05, 16.482], [-2.319, 3.858, 16.444], [-6.136, 5.663, 16.482], [-4.613, 0.246, 17.239], [-0.785, 2.052, 17.257], [-4.613, 3.86, 17.239], [-0.785, 5.665, 17.257], [-6.891, 0.247, 18.054], [-3.08, 2.054, 18.006], [-6.891, 3.86, 18.054], [-3.08, 5.667, 18.006], [-5.358, 5.668, 18.821], [-1.521, 0.247, 18.802], [-5.358, 2.055, 18.821], [-1.521, 3.86, 18.802], [-3.834, 0.246, 19.578], [-7.652, 2.055, 19.615], [-3.834, 3.86, 19.578], [-7.652, 5.668, 19.615], [-6.117, 0.252, 20.417], [-2.31, 2.054, 20.327], [-6.117, 3.866, 20.417], [-2.31, 5.667, 20.327], [-0.746, 0.252, 21.141], [-4.596, 2.058, 21.157], [-0.746, 3.865, 21.141], [-4.596, 5.671, 21.157]]}}], "notes_on_the_results": {"notes": ["the search could add or remove atoms at the chemical potentials given, as if from a reservoir, and the interface energy includes what that gained; had the two crystals been their only source, with pure elements left over, the same cells would give 4.00 J/m², or less if those elements reacted in turn"]}, "run_times": ["structure search with the learned potential PET-MAD, 3 runs (172 to 268 atoms): 1,014 to 1,616 s each on 16 vCPUs (AMD EPYC).", "r²SCAN relaxation in our DFT code, 3 runs (172 to 268 atoms): 375 to 578 s each on 16 vCPUs (Intel Xeon).", "r²SCAN single point in our DFT code (174 atoms): 2,548 s on 16 vCPUs (Intel Xeon).", "r²SCAN single point in our DFT code, 2 runs (172 to 268 atoms): 135 to 242 s each on 16 vCPUs (AMD EPYC, Intel Xeon)."]}